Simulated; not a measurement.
{"formula": "PdP3", "space_group": "Im-3", "property": "surface energy and work function", "of": {"face": "(1 1 0)", "terminations": ["2 P, with 2 Pd at 0.78 Å beneath it as cut", "P, with 2 P at 0.78 Å beneath it as cut"]}, "method": {"name": "r²SCAN on a slab", "program": "dft", "known_error": "In our r²SCAN tests, work functions were 0.2 eV too low on average and up to 0.7 (37 faces of 16 crystals), and five elements' mean surface energies within 21% of measurement; compounds' are untested."}, "notes": ["The surface stress is rough: in our test on one face of a metal, it went from 0.8 to 1.9 N/m with the mesh and the thickness.", "The cut breaks 12.7 Pd–P (2.44 Å) bonds per nm², for the two new faces together.", "The slab's two sides differ, so its energy and stress are their means, and any pair of numbers is in the order of the terminations.", "The slab is bare and stoichiometric. A learned potential (PET-OMat) chose its cut and starting positions, from which r²SCAN relaxed it, with its middle held. A reconstruction may have been missed, and no other thickness was tried."], "structure": {"cell": {"a": 8.181}, "sites": [["Pd", "8c", 0.25, 0.25, 0.25], ["P", "24g", 0, 0.1346, 0.3638]], "relaxed_in": "r²SCAN", "starting_structure": "a calculated one from the Materials Project", "slab": {"atoms": 64, "thickness_A": 11.6, "surface_cell": {"a": 7.08, "b": 13.57, "gamma": 100.0}}}, "values": {"mean_surface_energy_J_per_m2": 0.73, "work_function_eV": [4.94, 4.96], "mean_tensile_surface_stress_averaged_over_directions_N_per_m": 1.0, "outer_atoms_move_out_from_slab_middle_A": [{"P": -0.01}, {"P": -0.08}]}, "ground_state": {"method": "r²SCAN", "program": "dft", "energy_above_hull_meV_per_atom": 81, "magnetic_order": "none"}, "notes_on_the_results": {"notes": ["Relaxing forms new P–P bonds of 2.26 Å, and doubles the face's cell."]}, "run_times": {"this_property": ["The learned potential PET-OMat, first guess at the structure, which DFT may not use (16 atoms): 9 s on 4 vCPUs (AMD EPYC).", "The learned potential PET-OMat, screening and relaxations of candidate slabs, 3 runs (at most 112 atoms): from 44 s (1 face) to 3.0 min (9 faces) on 16 vCPUs (AMD EPYC), summing to 5.0 min.", "r²SCAN relaxation in a fixed cell, 4 runs (cell with vacuum): from 47 s (48 atoms, 25 k-points, 5 steps) to 3.0 min (64 atoms, 24 k-points, 8 steps) on 16 vCPUs (AMD EPYC), summing to 8.0 min.", "r²SCAN single point, 7 runs: from 38 s (16 atoms, 784 k-points) to 2.0 min (64 atoms, 40 k-points, cell with vacuum) on 16 vCPUs (AMD EPYC), summing to 9.4 min.", "Together these used 6.0 vCPU-hours.", "These runs were for 4 cuts of its faces together."]}}